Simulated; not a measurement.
{"series": "A molecule breaks one of a surface atom's bonds (the etchant: HF; the proton's relay: none; the surface: amorphous Si₂N₂O with 1.7 NH₂, 3.4 OH and 3.4 NH per nm²; the site: 2; the atom's end groups: (NH₂); the atom's bonds to the solid: 3; the kind of bond: one to the solid)", "what_changes": "the bond", "about": "These values are gathered from the members' own records, and the series may have further members that aren't given here. A pair of members is compared in the methods that have both. The methods disagree on it if two put it in opposite orders, each by more than any stated margin, and it's otherwise too close to tell if one is within that margin. Signs are counted likewise. A percentage is null where the mean size is within the margin. Agreement between methods doesn't show that they're right.", "quantities": [{"quantity": "the barrier from the lowest earlier minimum on the surface to the saddle, in eV"}, {"quantity": "the largest rise on the whole way from the reactants to the products, any desorption included, in eV"}, {"quantity": "the saddle's energy from the gas, in eV"}, {"quantity": "the adsorption energy, in eV", "methods_and_checks": ["Plane-wave PAW DFT on slabs in VASP 6.6.1, with no zero-point terms. A learned potential proposed the structures, r²SCAN+rVV10 converged them, and any other method is a single point on those. Where 17 saddles from the same search were set against experiments, mostly for small molecules on silicon and metals, r²SCAN+rVV10's energy from the gas was off by 0.38 eV on average (70% of their mean size), and too low in 16. Against seven measured activation energies of eliminations from silanes, halodisilanes and germanes in the gas, r²SCAN+rVV10 with zero-point terms was off by 0.18 eV on average (8%), and missed our mark on the changes between like reactions (0.28 eV off, or about 100% of their mean size). On those molecules ωB97M-V (7%) and CCSD(T) (5%) met our marks. The highest step of one atom's removal didn't predict the measured activation energies of eight whole etches of Si and SiO₂, and missed our mark. Three of those, all by halogens or their atoms, had a stage for which no path to a stable product was found, and the other five were off by 0.8 eV on average (about 80%). These checks, and any counts of repeated searches, are from calculations in our DFT code, another code. The quickest 26 of 28 steps that were searched afresh in both codes had the same sort of outcome, though in one a search found only a part of the path. Their r²SCAN+rVV10 barriers and other energies differed by a mean 0.018 eV (under 2%), and by at most 0.05 eV but for two reaction energies (0.13 and 0.28 eV), whose searches probably found different products. The other 2 weren't compared. RPBE has no dispersion term, so can put a state that dispersion binds, as it does a large adsorbed molecule, far too high. The methods' agreement is therefore also counted without it."], "agreement": {"margin": 0.03, "all methods but RPBE": {"on_each_pair's_order": {"agree": 0, "disagree": 0, "too_close_to_tell": 1}}, "all methods": {"on_each_pair's_order": {"agree": 0, "disagree": 0, "too_close_to_tell": 1}}, "HSE06-D3(BJ) against r²SCAN+rVV10": {"on_each_pair's_order": {"agree": 0, "disagree": 0, "too_close_to_tell": 1}, "mean_difference": 0.07, "mean_absolute_difference_as_percent_of_the_mean_size": 7.1}, "rev-vdW-DF2 against r²SCAN+rVV10": {"on_each_pair's_order": {"agree": 0, "disagree": 0, "too_close_to_tell": 1}, "mean_difference": 0.05, "mean_absolute_difference_as_percent_of_the_mean_size": 5.1}, "RPBE against r²SCAN+rVV10": {"on_each_pair's_order": {"agree": 0, "disagree": 0, "too_close_to_tell": 1}, "mean_difference": 0.38, "mean_absolute_difference_as_percent_of_the_mean_size": 38.4}}}, {"quantity": "the reaction energy, in eV", "methods_and_checks": ["Plane-wave PAW DFT on slabs in VASP 6.6.1, with no zero-point terms. A learned potential proposed the structures, r²SCAN+rVV10 converged them, and any other method is a single point on those. Where 17 saddles from the same search were set against experiments, mostly for small molecules on silicon and metals, r²SCAN+rVV10's energy from the gas was off by 0.38 eV on average (70% of their mean size), and too low in 16. Against seven measured activation energies of eliminations from silanes, halodisilanes and germanes in the gas, r²SCAN+rVV10 with zero-point terms was off by 0.18 eV on average (8%), and missed our mark on the changes between like reactions (0.28 eV off, or about 100% of their mean size). On those molecules ωB97M-V (7%) and CCSD(T) (5%) met our marks. The highest step of one atom's removal didn't predict the measured activation energies of eight whole etches of Si and SiO₂, and missed our mark. Three of those, all by halogens or their atoms, had a stage for which no path to a stable product was found, and the other five were off by 0.8 eV on average (about 80%). These checks, and any counts of repeated searches, are from calculations in our DFT code, another code. The quickest 26 of 28 steps that were searched afresh in both codes had the same sort of outcome, though in one a search found only a part of the path. Their r²SCAN+rVV10 barriers and other energies differed by a mean 0.018 eV (under 2%), and by at most 0.05 eV but for two reaction energies (0.13 and 0.28 eV), whose searches probably found different products. The other 2 weren't compared. RPBE has no dispersion term, so can put a state that dispersion binds, as it does a large adsorbed molecule, far too high. The methods' agreement is therefore also counted without it."], "agreement": {"margin": 0.03, "all methods but RPBE": {"on_each_pair's_order": {"agree": 1, "disagree": 0}}, "all methods": {"on_each_pair's_order": {"agree": 0, "disagree": 0, "too_close_to_tell": 1}}, "HSE06-D3(BJ) against r²SCAN+rVV10": {"on_each_pair's_order": {"agree": 1, "disagree": 0}, "mean_difference": 0.085, "mean_absolute_difference_as_percent_of_the_mean_size": 11.6}, "rev-vdW-DF2 against r²SCAN+rVV10": {"on_each_pair's_order": {"agree": 1, "disagree": 0}, "mean_difference": 0.185, "mean_absolute_difference_as_percent_of_the_mean_size": 25.3}, "RPBE against r²SCAN+rVV10": {"on_each_pair's_order": {"agree": 0, "disagree": 0, "too_close_to_tell": 1}, "mean_difference": 0.625, "mean_absolute_difference_as_percent_of_the_mean_size": 85.6}}}]}